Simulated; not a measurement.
{"formula": "Ge5Te4Se", "space_group": "C2/m", "property": "electric field gradients and quadrupole couplings", "method": {"name": "r²SCAN+rVV10", "program": "dft", "known_error": "In our tests on 74 crystals, 83 quadrupole couplings of various elements lay typically 10% from the measured ones, and within 25% four times in five, though small ones can be far off."}, "notes": ["The gradients are for atoms at rest. Vzz is the tensor's principal value of largest size. A coupling is the size of eQVzz/h, for the isotope's tabulated quadrupole moment Q (Stone, IAEA, INDC(NDS)-0833, 2021). A site's number counts its element's sites in the structure's order.", "Spin–orbit coupling is left out, which can move the gradients at and beside Te. In our tests it moved some heavy elements' by next to nothing, and Bi's in Bi₂Se₃ by over half.", "The remaining notes are on the crystal's structure and ground state.", "With spin–orbit coupling a gap in r²SCAN+rVV10 is usually too narrow, so it needn't be nearer the real one than the gap without."], "caution": "The crystal's structure or ground state is in some doubt; see the notes after the results.", "values": {"sites": {"Ge1": {"Vzz_1e21_V_per_m2": -0.37, "asymmetry": 0.09, "Vzz_axis": "towards a neighbouring Te", "isotope": "73Ge", "quadrupole_coupling_size_MHz": 1.75, "highest_NQR_line_MHz": 0.291}, "Ge2": {"Vzz_1e21_V_per_m2": 1.95, "asymmetry": 0.02, "Vzz_axis": "along its bonds to Se and Te", "isotope": "73Ge", "quadrupole_coupling_size_MHz": 9.24, "highest_NQR_line_MHz": 1.54}, "Ge3": {"Vzz_1e21_V_per_m2": -1.97, "asymmetry": 0.18, "Vzz_axis": "towards a neighbouring Te", "isotope": "73Ge", "quadrupole_coupling_size_MHz": 9.33, "highest_NQR_line_MHz": 1.55}, "Te1": {"Vzz_1e21_V_per_m2": 3.06, "asymmetry": 0.13}, "Te2": {"Vzz_1e21_V_per_m2": -2.81, "asymmetry": 0.77}, "Se": {"Vzz_1e21_V_per_m2": -2.83, "asymmetry": 0.6}}}, "structure": {"cell": {"a": 13.752, "b": 4.152, "c": 10.154, "beta": 119.47}, "sites": [["Ge", "2a", 0, 0, 0], ["Ge", "4i", 0.1961, 0, 0.7915], ["Ge", "4i", 0.4053, 0, 0.5943], ["Te", "4i", 0.1962, 0, 0.3038], ["Te", "4i", 0.3963, 0, 0.0964], ["Se", "2c", 0, 0, 0.5]], "relaxed_in": "r²SCAN+rVV10", "starting_structure": "a calculated one from the Alexandria database"}, "ground_state": {"method": "r²SCAN+rVV10", "program": "dft", "energy_above_hull_meV_per_atom": 61, "magnetic_order": "none"}, "notes_on_the_results": {"notes": ["By Löwdin's projections, Ge1's p orbital along the axis of Vzz holds 0.74 electrons, and the two across it 0.74 each on average; Ge2's p orbital along the axis of Vzz holds 0.69 electrons, and the two across it 0.73 each on average; Ge3's p orbital along the axis of Vzz holds 0.73 electrons, and the two across it 0.69 each on average. These counts move charge from anions to cations, so they compare only between sites with like neighbours, and to about 0.03 electron. In our tests an imbalance of under 0.2 electron followed the gradient poorly.", "The remaining notes are on the crystal's structure and ground state.", "In r²SCAN+rVV10, a gap as narrow as this crystal's is often half the real one, or less."]}, "run_times": {"this_property": ["r²SCAN+rVV10 single point with electric field gradients (10 atoms, 144 k-points): 34 s on 4 vCPUs (Intel Xeon).", "r²SCAN+rVV10 single point (10 atoms, 144 k-points): 27 s on 4 vCPUs (AMD EPYC).", "Together these used 4.1 vCPU-minutes."]}}